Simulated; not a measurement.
{"formula": "MgMn2GaO6", "space_group": "P1", "property": "plasma frequency and Fermi velocity", "method": {"name": "r²SCAN+U (U = 1.7 eV on Mn)", "program": "The DFT code and BoltzTraP2 26.3.1", "known_error": "In our tests on 28 metals, its plasma frequencies missed the measured ones by 13% in the median and were mostly too high, most of all in the magnets Fe and FeSn, at 1.7 and 2.6 times the measured."}, "notes": ["These figures depend on the U, and this method can leave a real Mott insulator metallic.", "These are the figures of the magnetic order that is given, and can change much with that order.", "The remaining notes are on the crystal's structure and ground state.", "r²SCAN+U can choose the wrong magnetic order, or give one to a crystal that really has none."], "caution": "Some of these results are doubtful; see the notes after them.", "structure": {"cell": {"a": 4.923, "b": 5.014, "c": 5.272, "alpha": 63.24, "beta": 89.88, "gamma": 61.14}, "sites": [["Mg", "1a", 0, 0, 0], ["Mn", "1a", 0.2094, 0.579, 0.617], ["Mn", "1a", 0.7154, 0.5667, 0.1311], ["Ga", "1a", 0.5073, 0.9841, 0.5192], ["O", "1a", 0.1256, 0.0507, 0.3478], ["O", "1a", 0.3115, 0.1129, 0.8124], ["O", "1a", 0.43, 0.4586, 0.34], ["O", "1a", 0.5849, 0.4854, 0.8321], ["O", "1a", 0.8154, 0.7589, 0.3386], ["O", "1a", 0.9238, 0.7484, 0.8286]], "relaxed_in": "r²SCAN+U (U = 1.7 eV on Mn)", "starting_structure": "a calculated one from the Alexandria database"}, "values": {"plasma_frequency_eV": null, "rms_fermi_velocity_1e5_m_per_s": null, "resistivity_times_mean_free_path_1e-16_ohm_m2": null, "spin_polarisation_of_current_percent": null}, "ground_state": {"method": "r²SCAN+U", "program": "dft", "energy_above_hull_meV_per_atom": 44, "magnetic_order": "ferromagnetic", "kind_of_order_is_decided_in_this_method": false}, "notes_on_the_results": {"notes": ["BoltzTraP2 interpolated the bands from 2908 irreducible k-points. The sums over the Fermi surface are at 300 K, without spin–orbit coupling. The plasma frequency is Drude's, unscreened. All electrons are taken to have one mean free path λ, which isn't calculated. Correlations that make electrons heavier are left out. The figures below failed a check, so they are only a guide, and aren't given as values.", "The plasma frequency is 0.28 eV at 4° from the normal to the bc plane, 0.25 at 7° from b and 0.23 at 16° from the normal to the ab plane, with a root mean square of 0.25. The root-mean-square velocity is 1.27 × 10⁵ m/s.", "The resistivity times λ is 866 × 10⁻¹⁶ Ω m² at 16° from a, 1100 at 17° from b and 1300 at 10° from the normal to the ab plane, with a harmonic mean of 1000. A product of over 999 isn't given as a value, since it is only rough, and the k-mesh's noise can make it far too low.", "The mean plasma frequency is 0.25 eV for the majority spin and 0.00 eV for the minority spin, which add in squares. In these sums the two spins have 0.01 and 0.00 states per eV and atom. With one relaxation time, the current's spin polarisation is 100%, in favour of the majority spin.", "With under 0.02 states per eV and atom at the Fermi level the sums are unsure, since the k-meshes may miss or misjudge such small pockets of carriers. The valence and conduction bands overlap by next to nothing, if at all, so the number of carriers depends strongly on the temperature.", "The remaining notes are on the crystal's structure and ground state.", "The gap depends on the magnetic order: on the k-points of the final runs in r²SCAN+U, an order with opposed spins at +5.9 meV per Mn has a gap of about 0.5 eV, where the given order has none.", "The crystal comes out as a metal with its U, which suits insulators: a U favours moments, and an order of charges or orbitals that would open a gap can be missed."]}, "run_times": {"this_property": ["r²SCAN+U single point with band energies, 7 runs (10 atoms, 960 k-points, spin-polarised): from 45 s (bands at 320 k-points) to 89 s (bands at 969 k-points) on 16 vCPUs (AMD EPYC), summing to 8.1 min.", "BoltzTraP2, band interpolation and Boltzmann transport, 3 runs (10 atoms, 2 bands): from 4 s (406 irreducible k-points) to 46 s (2,908 irreducible k-points) on 4 vCPUs (AMD EPYC), summing to 56 s.", "Together these used 2.2 vCPU-hours."]}}